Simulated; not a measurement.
{"formula": "Pd12Ga3Al", "space_group": "P4/mmm", "property": "relaxed structure and formation energy", "method": {"name": "r²SCAN", "program": "dft", "known_error": "On alloys and other crystals with few anions or none in our tests, it missed measured formation enthalpies by 0.05 eV per atom and volumes by 1.5% on average. Its competing phases and elements may have used any of our builds. Put on one zero, their energies agreed within 0.13 meV per atom in nine of ten, but about one magnetic run in fifty ended in another state."}, "notes": ["A learned potential took the relaxation's first steps, and DFT finished it. No distortion of lower symmetry was looked for, except any that an order of spins or orbitals brings, so the crystal may be unstable against one.", "The hull is built from a list of measured and predicted phases of these elements, in the same method. Most of those were relaxed by a learned potential and then loosely by DFT, which in a few left the potential's cell as it was.", "In our tests the cohesive energies of 22 transition metals missed by 0.4 eV per atom on average, and a compound carries its elements' errors in proportion.", "The states at the Fermi level are averaged over about 0.1 eV.", "A label such as Pd1 counts that element's sites, in the structure's order.", "The formation energy is relative to fcc Pd (ferromagnetic in r²SCAN, unlike the real metal; the moments lower that metal by about 10 meV per Pd atom), α-Ga and fcc Al.", "Our list of phases has no other structure of this formula, so none was compared."], "structure": {"cell": {"a": 3.88, "c": 15.542}, "sites": [["Pd", "1a", 0, 0, 0], ["Pd", "1b", 0, 0, 0.5], ["Pd", "2g", 0, 0, 0.2509], ["Pd", "4i", 0, 0.5, 0.1253], ["Pd", "4i", 0, 0.5, 0.3763], ["Ga", "1c", 0.5, 0.5, 0], ["Ga", "2h", 0.5, 0.5, 0.2494], ["Al", "1d", 0.5, 0.5, 0.5]], "relaxed_in": "r²SCAN", "before_relaxation": {"source": "a calculated one from the Alexandria database", "space_group": "P4/mmm", "cell": {"a": 3.931, "c": 15.571}, "sites": [["Pd", "1a", 0, 0, 0], ["Pd", "1b", 0, 0, 0.5], ["Pd", "2g", 0, 0, 0.2512], ["Pd", "4i", 0, 0.5, 0.1254], ["Pd", "4i", 0, 0.5, 0.3767], ["Ga", "1c", 0.5, 0.5, 0], ["Ga", "2h", 0.5, 0.5, 0.2494], ["Al", "1d", 0.5, 0.5, 0.5]]}}, "values": {"formation_energy_eV_per_atom": -0.485, "energy_above_hull_meV_per_atom": 60, "cohesive_energy_eV_per_atom": 4.32, "band_gap_eV": 0.0, "states_at_fermi_level_per_eV_per_atom": 0.79, "unenhanced_sommerfeld_coefficient_mJ_per_K2_per_mol_of_atoms": 1.87, "density_g_per_cm3": 10.74, "volume_Å3_per_atom": 14.62, "magnetic_order": "none", "dimensions_of_bonding": 3, "is_polar": false, "nearest_neighbours_Å": {"Pd–Al": 2.73, "Pd–Pd": 2.73, "Pd–Ga": 2.74}, "neighbours": {"Pd1, Pd3 and Pd4": "4 Ga at 2.74 to 2.75 Å and 8 Pd at 2.74 to 2.75 Å [cuboctahedron]", "Pd2": "8 Pd at 2.73 Å and 4 Al at 2.74 Å [cuboctahedron]", "Pd5": "8 Pd (2 at 2.73, 4 at 2.74 and 2 at 2.75 Å), 2 Al at 2.73 Å and 2 Ga at 2.77 Å [cuboctahedron]", "Ga1 and Ga2": "12 Pd at 2.74 to 2.77 Å [cuboctahedron]", "Al": "12 Pd (8 at 2.73 and 4 at 2.74 Å) [cuboctahedron]"}, "shortest_distances_of_other_pairs_Å": {"Ga–Ga": 3.88, "Al–Al": 3.88, "Ga–Al": 3.89}, "lowest_mixture_of_other_formulas": [{"formula": "Pd13Ga5", "space_group": "C2/m", "share_of_atoms": 0.675, "formation_energy_eV_per_atom": -0.558, "structure_is_from": "the Materials Project"}, {"formula": "Pd5Al", "space_group": "Pnma", "share_of_atoms": 0.25, "formation_energy_eV_per_atom": -0.463, "structure_is_from": "the Materials Project"}, {"formula": "Pd13Al5", "space_group": "C2/m", "share_of_atoms": 0.075, "formation_energy_eV_per_atom": -0.714, "structure_is_by_analogy": true}], "energy_above_that_mixture_meV_per_atom": 60}, "notes_on_the_results": {"notes": ["No lower state came from starting with parallel or opposed spins."]}, "run_times": {"relaxation_and_ground_state": ["The learned potential PET-MAD, first guess at the structure, which DFT may not use (16 atoms): 9 s on 4 vCPUs (AMD EPYC).", "r²SCAN single point, 2 runs (16 atoms): 14 s (36 k-points, spin-polarised) and 18 s (243 k-points, light settings) on 4 vCPUs (Intel Xeon).", "r²SCAN single point, 13 runs (16 atoms): from 6 s (243 k-points, spin-polarised, light settings) to 35 s (864 k-points) on 16 vCPUs, summing to 3.2 min.", "r²SCAN relaxation, 2 runs (16 atoms): 11 s (196 k-points, 5 steps) and 25 s (864 k-points, 4 steps) on 16 vCPUs (Intel Xeon).", "r²SCAN single point with band energies (16 atoms, 196 k-points, bands at 111 k-points): 19 s on 16 vCPUs (Intel Xeon).", "Together these used 69 vCPU-minutes."]}}